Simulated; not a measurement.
{"formula": "RbTb2CuS4", "space_group": "Cmcm", "property": "refractive index and optical absorption", "method": {"name": "r²SCAN by independent particles, moved to HSE06's gap, without excitons, local fields, phonons or spin–orbit coupling", "program": "our DFT code", "known_error": "We have no test with 4f electrons held in the core, and in our tests on 54 other crystals with direct gaps over 1.2 eV, it missed the refractive index measured below the gap by 3% on average."}, "notes": ["The 4f electrons of Tb are held in the core, so every transition from or to them is missing, and the real crystal can absorb light below these onsets.", "The onsets share the error of HSE06's gap. In our tests on 80 compounds of Cu or Ag, HSE06 missed the measured gap by 0.35 eV on average, and was usually too narrow.", "Coordinates of k are in the reciprocal axes of the conventional cell.", "The remaining notes are on the crystal's structure and ground state.", "Tb is calculated as trivalent, with its 4f electrons held in the core, so their moment and levels are left out. Its PAW file is pslibrary's, regenerated with an added f projector that was set by agreement with VASP.", "r²SCAN puts Cu's and Ag's filled d levels too high, so such a compound's gap is typically 0.6 to 1.1 eV too narrow, and can close."], "caution": "Some of these results are doubtful; see the notes after them.", "structure": {"cell": {"a": 3.983, "b": 13.748, "c": 13.769}, "sites": [["Rb", "4c", 0, 0.1068, 0.25], ["Tb", "8f", 0, 0.3656, 0.0618], ["Cu", "4c", 0, 0.8342, 0.25], ["S", "4a", 0, 0, 0], ["S", "4c", 0, 0.4239, 0.25], ["S", "8f", 0, 0.2602, 0.6096]], "relaxed_in": "r²SCAN", "starting_structure": "a calculated one from the Open Quantum Materials Database"}, "values": {"refractive_index_at_long_wavelengths": 2.36, "electronic_permittivity": 5.57, "refractive_index_at_589_nm": 2.53, "refractive_index_at_589_nm_by_polarisation": {"along a": 2.53, "along b": 2.45, "along c": 2.6}, "birefringence_at_long_wavelengths": 0.129, "birefringence_at_589_nm": 0.147, "abbe_number": null, "onset_of_direct_absorption_at_1_per_μm_eV": 2.5, "onset_above_band_gap_eV": 0.57, "onset_of_direct_absorption_at_10_per_μm_eV": 3.66, "direct_absorption_at_589_nm_per_μm": 0.041, "efficiency_of_an_ideal_solar_cell_0.5_μm_thick_by_direct_absorption_percent": 10.1}, "ground_state": {"method": "r²SCAN", "program": "our DFT code", "energy_above_hull_meV_per_atom": 0, "magnetic_order_without_4f_moments": "none"}, "notes_on_the_results": {"notes": ["Every transition is moved up by 0.79 eV, which makes the least direct gap 2.08 eV, as in HSE06. The band gap in HSE06 is 1.92 eV, and without phonons nothing is absorbed between the two.", "The transition across r²SCAN's least direct gap, at the zone-boundary point k = (0, 1, 0), is forbidden or nearly so: its Kane energy 2|p|²/m is under 0.01 eV. The first transition at that point whose mean Kane energy is 1 eV or more lies 1.94 eV higher.", "Direct absorption that is under 1 per μm, but can still matter in a thick piece, begins at the least direct gap of 2.08 eV.", "Some polarisation reaches 1 per μm at 2.17 eV, but from 2.69 to 3.25 eV none does, and only at 3.41 eV do they all. By axis, it is first reached at 2.39 eV along a, 2.17 eV along b and 3.41 eV along c. In between, the strongest absorption falls back to 0.58 per μm, at 3.18 eV.", "Up to 9 eV, the mean ε₂, smoothed by 0.1 eV, has peaks of 7.6 at 4.3 eV and 6.6 at 8.6 eV.", "Light of 589 nm lies above the direct gap, so the index there is the real part of a complex one, which we haven't tested and which can change fast with the wavelength. The mean index rises by 0.0992 from 656 to 486 nm, for an Abbe number of 15.4, which doesn't count, since the crystal absorbs at or near those wavelengths.", "Sunlight (AM1.5G) offers 16.4 mA/cm² above the band gap of 1.92 eV, of which a film 500 nm thick on a mirror, with no reflection at its front, absorbs 6.9 by direct transitions. With only the radiative loss of a perfect absorber with that gap, a film's efficiency would be 10.1%.", "A weaker band lies below the main absorption, and the onset at 1 per μm may be either's."]}, "run_times": {"this_property": ["Our DFT code, HSE06 single point with band energies (16 atoms, 40 k-points, bands at 2 k-points): 5.5 min on 16 vCPUs (Intel Xeon).", "Our DFT code, r²SCAN single point with independent-particle optics (16 atoms, 48 k-points, 24-point k-mesh for the optics, 164 bands, k·p interpolation between the k-points): 2.8 min on 4 vCPUs (Intel Xeon).", "Our DFT code, r²SCAN single point with independent-particle optics (16 atoms, 48 k-points, 1 k-point for the optics, 44 empty bands): 47 s on 4 vCPUs (Intel Xeon).", "Together these used 1.7 vCPU-hours."]}}